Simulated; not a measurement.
{"formula": "Ba2EuTaO6", "space_group": "R-3", "property": "effective masses", "method": {"name": "r²SCAN without spin–orbit coupling or phonons, as the bare bands' conductivity masses, averaged over each edge's carriers at 300 K", "program": "The DFT code and BoltzTraP2 26.3.1", "known_error": "We have no test on magnets or on bands as narrow as its electrons', whose masses depend strongly on the functional, and whose real carriers often hop as small polarons."}, "notes": ["A carrier's mass is the harmonic mean over directions.", "The distance to the next band is the least at one k-point, among the states within 0.1 eV of the edge.", "A density-of-states mass is that of one band with both spins which would hold as many carriers.", "Spin–orbit coupling on its heavy atoms can change the masses markedly.", "The moments are held in their order, which a real crystal may have lost at 300 K. Another order, even of nearly the same energy, can halve or double a heavy mass.", "Coordinates of k are in the reciprocal axes of the conventional cell.", "The remaining notes are on the crystal's structure and ground state.", "r²SCAN puts Eu's filled 4f levels too high, which narrows the gap of a compound of divalent Eu or closes it, and its volume can be 5% too small. It also binds trivalent Eu too weakly, by about 0.6 eV for each Eu atom beyond its usual error, in our test against measurement.", "Beside the open 4f shell of trivalent Ce, Eu or Yb, the gap in r²SCAN usually opens at the 4f levels, and was 4 to 8 times too narrow in our tests on five oxides.", "r²SCAN can choose the wrong magnetic order, or give one to a crystal that really has none."], "caution": "Some of these results are doubtful; see the notes after them.", "structure": {"cell": {"a": 6.053, "c": 14.617}, "sites": [["Ba", "6c", 0, 0, 0.2511], ["Eu", "3a", 0, 0, 0], ["Ta", "3b", 0, 0, 0.5], ["O", "18f", 0.0257, 0.4693, 0.2453]], "relaxed_in": "r²SCAN", "starting_structure": "a calculated one from the Materials Project"}, "values": {"electron_mass_mₑ": 6.6, "electron_masses_by_direction_mₑ": {"in the ab plane": 7.0, "along c": 5.8}, "electron_density_of_states_mass_mₑ": 4.3, "effective_density_of_conduction_states_at_300_K_per_cm3": 2.3e+20, "conduction_bottom_at": "zone-boundary point k = (0, 0, 1.5)", "distance_to_the_next_conduction_band_of_its_spin_eV": 3.2, "distance_to_the_conduction_bottom_of_the_other_spin_eV": 3.05, "hole_mass_mₑ": 2.8, "hole_masses_by_direction_mₑ": {"in the ab plane": 2.9, "along c": 2.5}, "hole_density_of_states_mass_mₑ": 3.4, "effective_density_of_valence_states_at_300_K_per_cm3": 1.6e+20, "valence_top_at": "Γ", "distance_to_the_next_valence_band_of_its_spin_eV": 0.0, "distance_to_the_valence_top_of_the_other_spin_eV": 0.73}, "ground_state": {"method": "r²SCAN", "program": "dft", "energy_above_hull_meV_per_atom": 0, "magnetic_order": "ferromagnetic", "kind_of_order_is_decided_in_this_method": false}, "notes_on_the_results": {"notes": ["Two bands of one spin meet at the valence top.", "The gap of these bands, 0.57 eV, is well under HSE06's, 3.68, so their edges may be other states than the real ones, or have other shapes.", "The remaining notes are on the crystal's structure and ground state.", "The crystal's relaxation began in space group I4/m with 10 atoms in the primitive cell, and didn't keep that symmetry.", "Its Eu has a moment of about 6 μB, which marks it as trivalent, or nearly so. The real trivalent ion has no moment in its ground state, since its orbital moment, which is left out here, cancels its spin. r²SCAN also puts its one empty majority-spin 4f level at or just above the Fermi level, which closes any real gap or makes it far too narrow."]}, "run_times": {"this_property": ["r²SCAN single point with band energies, 5 runs (10 atoms, 252 k-points, spin-polarised): from 21 s (bands at 267 k-points) to 39 s (bands at 299 k-points) on 16 vCPUs (AMD EPYC), summing to 2.7 min.", "BoltzTraP2, band interpolation and Boltzmann transport (10 atoms, 3 bands, 698 irreducible k-points): 16 s on 4 vCPUs (AMD EPYC).", "Together these used 45 vCPU-minutes."]}}